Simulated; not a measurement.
{"formula": "Li8NbO6", "space_group": "P-1", "property": "electronic permittivity and Born charges", "method": {"name": "HSE06 perturbation theory, with the ions held, on the structure from r²SCAN, in its magnetic order", "program": "dft", "known_error": "In our tests of HSE06 on 15 magnetic insulators, beside four in which it gave no value or didn't finish, the electronic permittivity was typically 6% from the measured one, and no crystal's mean error was much over 10%, except in two compounds of Eu, whose values were 20 and 51% too high, but no tested crystal had a moment on a 4d or 5d metal."}, "notes": ["The indices and the reflectance, at normal incidence, hold well below the gap and above the vibrations, and the polarisability is by Clausius and Mossotti's relation. A single permittivity is a mean over directions, and the single index and the reflectance follow from the mean electronic permittivity. The principal indices are listed lowest first, and the birefringence is their spread.", "Tensors have x along a and y in the plane of a and b, and a Born tensor is that of the atom at its site's listed position, with a row for each direction of the field. An element's sites are numbered in the structure's order.", "The structure's stability wasn't tested in HSE06.", "The remaining notes are on the crystal's structure and ground state.", "r²SCAN can choose the wrong magnetic order, or give one to a crystal that really has none."], "caution": "Some of these results are doubtful; see the notes after them.", "structure": {"cell": {"a": 5.331, "b": 5.453, "c": 5.923, "alpha": 91.2, "beta": 115.75, "gamma": 119.01}, "sites": [["Li", "2i", 0.1286, 0.2356, 0.6372], ["Li", "2i", 0.2632, 0.4962, 0.3672], ["Li", "2i", 0.2994, 0.6317, 0.9748], ["Li", "2i", 0.4115, 0.8973, 0.646], ["Nb", "1a", 0, 0, 0], ["O", "2i", 0.1297, 0.9055, 0.7539], ["O", "2i", 0.1565, 0.7626, 0.2436], ["O", "2i", 0.4812, 0.391, 0.2404]], "relaxed_in": "r²SCAN", "starting_structure": "a calculated one from the Open Quantum Materials Database"}, "values": {"electronic_permittivity": 3.28, "refractive_index": 1.81, "principal_refractive_indices": [1.801, 1.81, 1.826], "birefringence": 0.025, "reflectance_below_the_gap": 0.083, "electronic_polarisability_Å3_per_formula_unit": 13.4, "electronic_permittivity_tensor": [[3.26, -0.02, 0], [-0.02, 3.26, 0], [0, 0, 3.34]], "born_charges_e": [{"site": "Li1", "mean": 1.0, "tensor": [[0.84, 0.19, -0.16], [0.15, 1.03, -0.03], [-0.03, -0.01, 1.15]]}, {"site": "Li2", "mean": 0.98, "tensor": [[0.82, -0.18, 0.05], [-0.16, 1.01, 0.13], [0.03, 0.03, 1.12]]}, {"site": "Li3", "mean": 1.04, "tensor": [[1.19, -0.03, -0.02], [0, 1.2, -0.01], [-0.01, -0.01, 0.74]]}, {"site": "Li4", "mean": 1.02, "tensor": [[1.14, 0.01, 0.13], [-0.01, 0.77, -0.1], [0.03, -0.02, 1.16]]}, {"site": "Nb", "mean": 4.38, "tensor": [[4.56, -0.06, -0.61], [-0.02, 4.13, 0.04], [-0.59, 0.05, 4.44]]}, {"site": "O1", "mean": -2.16, "tensor": [[-2.61, -0.01, 0.85], [-0.01, -1.63, -0.03], [0.77, -0.01, -2.23]]}, {"site": "O2", "mean": -2.04, "tensor": [[-1.84, 0.47, -0.27], [0.45, -2.19, 0.57], [-0.25, 0.52, -2.1]]}, {"site": "O3", "mean": -2.04, "tensor": [[-1.82, -0.43, -0.28], [-0.41, -2.24, -0.55], [-0.24, -0.53, -2.06]]}]}, "ground_state": {"method": "r²SCAN", "program": "dft", "energy_above_hull_meV_per_atom": 57, "magnetic_order": "antiferromagnetic"}, "notes_on_the_results": {"notes": ["Where the gap without exact exchange is narrow or closed, as it is here, HSE06's electronic permittivity can be far off.", "The remaining notes are on the crystal's structure and ground state.", "The crystal's relaxation began in space group R-3 with 15 atoms in the primitive cell, and didn't keep that symmetry.", "Without a U, the gap in r²SCAN of a compound with moments on an open d shell can be several times too narrow."]}, "run_times": {"this_property": ["HSE06 single point (30 atoms, 32 k-points, spin-polarised): 42 s on 16 vCPUs (Intel Xeon).", "HSE06 DFPT permittivity and Born charges with their ground state (30 atoms, 32 k-points, further k-points of its own for the field's response, spin-polarised): 6.8 min on 32 vCPUs (Intel Xeon).", "Together these used 3.8 vCPU-hours."]}}